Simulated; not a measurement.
{"step": "N2* → 2 N*", "face": "PtSi(011)", "about": "Part of a network of reactions for the thermal atomic layer deposition of PtSi on itself. The slab was cut from the crystal at rev-vdW-DF2's lattice (a = 5.657, b = 3.626, c = 5.967 Å), and is 8.2 Å thick, with its lowest 50% of atoms held and Si outermost. In rev-vdW-DF2 it had the lowest surface energy of 37 endings of 9 low-index faces that aren't polar, each in its smallest cell, at chemical potentials midway between those of the film's equilibria with its two neighbouring solids. In rev-vdW-DF2's tests of this slab with Cl, CO and an adatom, a finer k-mesh than the energies' moved an energy of adsorption by up to 0.02 eV (1.4%), and more held layers by 0.11 eV (9.7%), where the percentages are of those energies' mean size.", "method": "Plane-wave PAW DFT in our DFT code. rev-vdW-DF2 made the structures and vibrations, from starts that learned potentials proposed, and r²SCAN+rVV10, optB88-vdW and RPBE are single points on those structures. optB88-vdW is close kin to rev-vdW-DF2, so their agreement shows little, and RPBE has no dispersion, so it binds large fragments too weakly. A star marks what is adsorbed. Each fragment is alone in its cell on a clean face, where a film that grows is crowded and rough. Energies are electronic, with no zero-point energy unless they say so. The slab is Pt48Si48, with its lowest 48 atoms held, in a cell of 1.58 nm² by 25 Å, with a dipole correction. Its k-mesh is 2×2 shifted for structures and 2×2 shifted for energies, which are extrapolated from a Gaussian smearing of 0.2 eV. Each energy had a search for lower electronic states. rev-vdW-DF2's also tested for a magnet, and the other methods have spin only where it found one. Wavenumbers are with the slab held still, so by the reduced mass the stretch of a bond to one of its atoms is too low, by up to about half where that atom is much the lighter. Reactants and products are each at their lowest found, and apart, from runs that aren't among those timed here. Free molecules and solids were relaxed in rev-vdW-DF2 too, in cells and meshes of their own, and each method has one cutoff for them and the slab. Atoms count as bonded within 1.22 times the sum of their covalent radii plus 0.1 Å, and hollows of different stacking aren't told apart.", "search": "The learned potential PET-MAD began 18 scans and 40 guesses with the bonds half made, and refined the lowest, which it also tried at 24 other places. Another learned potential climbed from 32 copies of the lowest tops. DFT tried 1 of the lowest paths, and a lower one may exist. Moves between sites and conformers are taken to be faster than the step. One calculator jumped between all these structures, which is the likely cause of any warning on its trajectory's energy.", "known_errors": ["Against 15 barriers of small molecules on Ru, Rh, Ir and NiAl, derived from measurements (three are those of functionals that match molecular beams, one of them RPBE), the mean absolute error was 0.41 eV (46% of the mean size) in rev-vdW-DF2, 0.50 (55%) in r²SCAN+rVV10, 0.35 (39%) in optB88-vdW and 0.16 (18%) in RPBE. On average rev-vdW-DF2 put the 7 from the gas 0.56 eV (77%) too low, the 5 splittings on the surface 0.29 eV (31%) too low and the 3 recombinations 0.28 eV (22%) too high. In rev-vdW-DF2, 29 differences between them of over 0.2 eV (0.87 on average) were 58% off, and 86% had the right sign. So rev-vdW-DF2 missed our pass mark (0.2 eV and 25%, with differences under 50% off and 85% right in sign). RPBE met it. Trends between faces are barely tested. No measured case had a halogen, a precursor or a large ligand, or was on Mo or a silicide.", "A random 162 steps were searched again on PET-MAD alone, about three times as hard and from another seed. In rev-vdW-DF2 its top was over 0.1 eV lower (about 14% of a typical barrier) in 24, and that much higher in 11. Only 10 of the lower ones were converged saddles that lead to the products, and those were at most 0.5 eV lower.", "As a test of the program alone, VASP made r²SCAN+rVV10 single points on the same structures for 1099 steps of smaller fragments without spin. Its barriers differed from our DFT code's by a mean 0.004 eV (0.6% of their mean size), and by at most 0.03."], "outcome": "The top is a saddle that was converged on DFT's forces, with a negative curvature along its mode. DFT relaxations from its two sides gave the structures before and after it. Those could stop at 0.05 eV/Å, so either may be a shelf and no true minimum.", "top_above_the_reactants_eV": {"rev-vdW-DF2": 3.21, "r²SCAN+rVV10": 3.13, "optB88-vdW": 3.15, "RPBE": 3.63, "range": "0.50 eV, 15% of their mean size (0.08 eV without RPBE)"}, "top_above_the_free_molecule_eV": {"rev-vdW-DF2": 3.1, "r²SCAN+rVV10": 3.01, "optB88-vdW": 3.0, "RPBE": 3.67, "range": "0.67 eV, 21% of their mean size (0.10 eV without RPBE)", "signs": "agree"}, "reaction_energy_eV": {"rev-vdW-DF2": 1.52, "r²SCAN+rVV10": 1.25, "optB88-vdW": 1.36, "RPBE": 1.86, "range": "0.61 eV, 41% of their mean size (0.27 eV without RPBE)", "signs": "agree"}, "rates": {"about": "By transition-state theory, at kT/h over the highest in free energy of the top and the two sides, with no tunnelling, diffusion or count of equivalent paths. Where two fragments meet, a constant is per site, and is to be multiplied by both coverages. The adsorbate's atoms vibrate harmonically on a rigid slab, with imaginary modes and those under 50 cm⁻¹ raised to that, which understates the entropy of what is loosely bound.", "°C": [200, 300, 400], "forward": {"rev-vdW-DF2_zero_point_change_to_the_top_eV": -0.02, "rev-vdW-DF2_prefactor_over_the_top_at_300_°C_per_s": "5.4e+09", "log10_rate_constant_per_s": {"rev-vdW-DF2": [-24.1, -18.3, -14.2], "r²SCAN+rVV10": [-23.3, -17.6, -13.6], "optB88-vdW": [-23.5, -17.7, -13.7], "RPBE": [-28.6, -22.0, -17.3], "range": [5.3, 4.4, 3.7], "range_without_RPBE": [0.8, 0.7, 0.6]}}, "backward": {"rev-vdW-DF2_zero_point_change_to_the_top_eV": -0.04, "rev-vdW-DF2_prefactor_over_the_top_at_300_°C_per_s": "7.4e+12", "log10_rate_constant_per_s": {"rev-vdW-DF2": [-4.8, -1.6, 0.6], "r²SCAN+rVV10": [-6.7, -3.3, -0.8], "optB88-vdW": [-5.7, -2.4, -0.1], "RPBE": [-5.5, -2.3, 0.0], "range": [1.9, 1.7, 1.4], "range_without_RPBE": [1.9, 1.7, 1.4]}}, "from_the_gas": {"about": "Of an ideal gas that is trapped at every collision, and then either leaves or takes this step, on 15 sites a nm².", "collisions_per_site_and_s_at_10_Pa": [15000.0, 14000.0, 13000.0], "log10_chance_per_collision": {"rev-vdW-DF2": [-36.4, -30.6, -26.5], "r²SCAN+rVV10": [-35.5, -29.8, -25.9], "optB88-vdW": [-35.3, -29.7, -25.7], "RPBE": [-42.5, -35.6, -30.8], "range": [7.2, 5.9, 5.1], "range_without_RPBE": [1.1, 0.9, 0.8]}}}, "in_rev-vdW-DF2": {"apart": {"N2*": "no bond to the slab", "N*": "N to 2 Si"}, "along_the_path": {"before": {"eV_against_the_top_on_the_structures_mesh": -0.73, "parting_N1–N2_Å": 1.49, "bonded": "N to 2 Si; N to 1 Pt and 1 Si"}, "top": {"eV_against_the_top_on_the_structures_mesh": 0.0, "parting_N1–N2_Å": 2.33, "bonded": "N to 2 Si; N to 1 Pt and 1 Si"}, "after": {"eV_against_the_top_on_the_structures_mesh": -2.45, "parting_N1–N2_Å": 2.86, "bonded": "N to 1 Pt and 2 Si (×2)"}}, "at_the_top": {"bonds_to_the_slab_Å": {"N1–Si(s)": [1.74, 1.77], "N2–Si(s)": [1.72], "N2–Pt(s)": [2.09]}, "bader_charge_e": -2.79, "bader_charges_e": {"N1": -1.68, "N2": -1.11}, "work_function_eV": {"clean": 5.07, "with_it": 5.37}, "d_band_centre_of_the_bonded_atoms_when_clean_eV": -3.52, "moment_of_the_cell_μB": 0.64, "largest_move_of_a_slab_atom_Å": 1.35, "wavenumbers_cm-1": "331i 118 362 543 592 641", "structure_Å": "N1 0.00 0.00 1.32; N2 2.27 -0.02 0.81; Si(s) -0.16 -1.12 -0.01; Si(s) 1.08 1.21 0.60; Pt(s) 2.12 -1.09 -0.97"}}, "notes": ["The top's structure and vibrations were found without spin. Its single point has spin, which lowers it by 0.03 eV in rev-vdW-DF2.", "No barrier was sought between the gas and its adsorbed state."], "doubts": ["Some of these results are doubtful; see the notes after them."], "notes_on_the_results": {"doubts": ["N* moves an atom of the slab by 1.58 Å, so it doesn't simply lie on the face as that was cut.", "The top has a force of 0.47 eV/Å in the run that gave its energy.", "The top moves an atom of the slab by 1.35 Å, so it doesn't simply lie on the face as that was cut.", "The minimum just after the top lies 0.71 eV below the products apart, so the way back from there is that much higher."]}, "run_times": ["a search for a fragment's poses with the learned potential PET-MAD (98 atoms): 211 s on 16 vCPUs (AMD EPYC).", "a search for a step's saddles with the learned potential PET-MAD (98 atoms): 2,742 s on 16 vCPUs (Intel Xeon).", "rev-vdW-DF2 search for a saddle and its ends in our DFT code, with the learned potential PET-MAD choosing the steps (98 atoms): 525 s on 16 vCPUs (AMD EPYC).", "rev-vdW-DF2 relaxation of a slab in our DFT code (96 atoms): 43 s on 16 vCPUs (AMD EPYC).", "rev-vdW-DF2 single point on a slab in our DFT code, with a search for lower electronic states, 3 runs (96 to 98 atoms): 25 to 767 s each on 16 vCPUs (AMD EPYC, Intel Xeon).", "r²SCAN+rVV10 single point on a slab in our DFT code, with a search for lower electronic states, 2 runs (96 to 98 atoms): 137 to 562 s each on 16 vCPUs (AMD EPYC, Intel Xeon).", "optB88-vdW single point on a slab in our DFT code, with a search for lower electronic states, 2 runs (96 to 98 atoms): 42 to 868 s each on 16 vCPUs (AMD EPYC, Intel Xeon).", "RPBE single point on a slab in our DFT code, with a search for lower electronic states, 2 runs (96 to 98 atoms): 25 to 125 s each on 16 vCPUs (AMD EPYC).", "searches for saddles and their ends with a learned potential, and not DFT (98 atoms): 27 s on one shared H100.", "rev-vdW-DF2 force constants of an adsorbate by finite differences in our DFT code (98 atoms): 576 s on 16 vCPUs (Intel Xeon)."]}